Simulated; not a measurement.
{"formula": "V", "space_group": "Im-3m", "property": "dilute substitutional solute", "of": {"solute": "Cu"}, "method": {"name": "r²SCAN supercell, relaxed in a fixed cell and corrected for its strain", "program": "dft", "known_error": "In pure non-magnetic metals, plain r²SCAN missed 22 measured heats of solution by 0.13 eV on average and up to 0.5, 32 changes of volume by 0.6 Å³ and up to 3.8, with transition metals' the worst, and 18 bindings with a vacancy by 0.07 eV and up to 0.2, and all three heats at saturation were 0.3 to 0.7 eV too high."}, "notes": ["One atom of Cu took the place of one of V in a supercell of 64 atoms that repeats every 10.3 Å, and the atoms were relaxed in the fixed cell.", "No site between the atoms was calculated. Each relaxation kept its starting symmetry, so a lower form with less would have been missed. Zero-point motion and the entropy of vibrations are left out."], "structure": {"cell": {"a": 2.982}, "sites": [["V", "2a", 0, 0, 0]], "relaxed_in": "r²SCAN", "starting_structure": "a measured one from the Crystallography Open Database"}, "values": {"heat_of_solution_from_its_element_eV": null, "heat_of_solution_at_saturation_eV": null, "change_of_volume_Å3_per_solute_atom": null, "strongest_binding_with_a_neighbouring_vacancy_eV": null}, "ground_state": {"method": "r²SCAN", "program": "dft", "energy_above_hull_meV_per_atom": 0, "magnetic_order": "none"}, "notes_on_the_results": {"notes": ["With the Cu on V, a check fails. It changes the moments of atoms over 5.2 Å away by up to 0.9 μB, so the supercell has left the crystal's magnetic state. With a vacancy of V at 2.98 Å, a check fails. It changes the moments of atoms over 4.9 Å away by up to 0.9 μB, so the supercell has left the crystal's magnetic state. The electrons or holes that it frees crowd the bands of so small a supercell, which can make its energy far too high. It changes the moments of atoms over 5.2 Å away by up to 0.8 μB, so the supercell has left the crystal's magnetic state. So the numbers below are only as calculated, and none counts as a value.", "Its heat of solution is 0.01 eV, counted from fcc Cu (space group Fm-3m). None of the compounds of Cu that were calculated would form first, so the heat at saturation is the same. With little or no cost even then, it may dissolve far beyond the dilute limit, or form a compound that isn't listed.", "Relaxing moves the nearest atoms: 14 V by 0.02 Å outwards on average. By the cell's stress and the host's bulk modulus, each atom of Cu would swell the crystal by 3.0 Å³, or 23% of a mean atom's volume. The Cu has next to no moment.", "Its binding energy with a vacancy of V at 2.98 Å is 0.07 eV, so they attract. There the Cu moves 0.06 Å away from the empty site. With other neighbours it is 0.06 eV for V at 2.58 Å. Each is counted from the solute and the vacancy in cells of their own, with every cell corrected for its strain."]}, "run_times": {"this_property": ["Choice of a supercell: 6 s on 16 vCPUs (AMD EPYC).", "r²SCAN single point, 3 runs (1 atom, 24×24×24 k-mesh): 4 to 5 s each on 4 vCPUs (AMD EPYC), summing to 13 s.", "r²SCAN single point, 8 runs (spin-polarised): from 51 s (63 atoms, 3×3×3 k-mesh) to 11 min (63 atoms, 6×6×6 k-mesh) on 16 vCPUs, summing to 38 min.", "r²SCAN relaxation in a fixed cell, 12 runs (3×3×3 k-mesh): from 24 s (64 atoms, 4 steps) to 4.4 min (63 atoms, spin-polarised, 6 steps) on 16 vCPUs, summing to 18 min.", "Together these used 15 vCPU-hours.", "Its runs, timed or not, include those on the perfect crystal, but not any shared ones behind its elements' energies and its competing phases."]}}